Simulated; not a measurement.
{"material": "amorphous SiO₂/largely crystalline HfO₂ with an oxide layer of 50% Ta and 50% Tl", "family": "dipole layers between amorphous silica and largely crystalline hafnia", "design": {"dopant": "Tl", "codopant": "Ta", "share": 50}, "added_cations_1e14_per_cm2": {"Ta": 3.63, "Tl": 3.63}, "method": "Learned potentials made this structure. NEP89 quenched the two films, and PET-MAD relaxed them, and then, with every mass set to 25 u, melted the middle of the stack at 5000 K, held it at 3200 K for 4.5 ps, cooled it to 1400 K in 9 ps and then to 100 K, and relaxed it. r²SCAN at 500 eV (PAW, Γ point, dipole correction) then relaxed it for up to 12 steps, towards 0.12 eV/Å. Atoms tagged 0 stayed where the potentials put them, and those tagged 2 moved as one body. The undoped stacks' and crystalline oxides' values were calculated beforehand in the DFT code, with the same PAW files. A threshold shift is the vacuum step of a blank, which is the same stack with a layer of HfO₂, less this stack's.", "check_against_measurements": "This method missed its check: for six elements, differences between mean shifts were 0.32 V off, where 0.25 was allowed and predicting no change gives 0.44. That supports a large change's direction, and not its size. The other quantities are unchecked. No measured shift was compared for Tl.", "limits": "There is no silicon channel, gate metal or fixed charge, and the layer was put at the interface by hand. The potentials have no explicit long-range electrostatics. PET-MAD's energies favour large dipoles more than r²SCAN's do, so it probably exaggerates differences between layers. The slab's free faces can set its gap. The melt's height is fixed by an assumed volume for each oxide, which the added thickness mostly repeats.", "note": "This is one small glass. Its step scatters from glass to glass by 0.6 to 1.2 V, depending on the layer, so only the mean of many is a prediction. A state's shares are as the DFT code divides it among the atoms, and another division would give other shares.", "zero_of_the_shifts": "The blank only adds HfO₂ to HfO₂, which should shift nothing, yet its vacuum step lies 0.26 ± 0.05 V from that of the stack with no layer, for an unknown cause. So the zero of these shifts is unsure by about that much, and those from the blank were mostly more negative than the measured ones.", "threshold_shift_of_all_cells_V": {"mean": -0.627, "standard_error": 0.073, "cells": 128, "mean_from_the_stack_with_no_layer": -0.362}, "r2SCAN": {"vacuum_step_hafnia_less_silica_eV": -1.077, "slab_gap_eV": 3.768, "highest_filled_state_shares": {"O": 0.71, "Si": 0.01, "Hf": 0.02, "Ta": 0.02, "Tl": 0.25}, "lowest_empty_state_shares": {"O": 0.34, "Si": 0.0, "Hf": 0.06, "Ta": 0.57, "Tl": 0.02}, "threshold_shift_V": -0.289, "largest_force_left_eV_per_angstrom": 0.118, "dopants": {"Ta": {"effective_coordination_number": 4.97, "oxygen_bond_angstrom": 1.951, "share_of_its_oxygens_on_Si": 0.12, "share_of_its_oxygens_on_Hf": 0.65}, "Tl": {"effective_coordination_number": 4.37, "oxygen_bond_angstrom": 2.745, "share_of_its_oxygens_on_Si": 0.4, "share_of_its_oxygens_on_Hf": 0.6}}, "Si_O_Si_bridges": 45, "oxygens_on_one_Si": 6, "O_O_bonds": 0}, "structure_from_the_learned_potentials": {"cell_angstrom": [10.5, 10.5, 30.0], "elements": "O O O O O Si Si O Si Si Si Si O O O O O O Si O O O Si O Si Si O Si Si O O O O O O Si O O O O Si O O O O Si Si Si O O O Si Si Si O O O O O O O Si O O O Si O O Si Si O O Hf O O O Hf Hf O O O O Hf O O Hf O O Hf O Hf O O O Hf O O O O O Hf Hf O O O O O O O Hf O O O O O O O Hf Hf Hf Hf O O O O O Hf O O Hf Hf O O Hf Hf O O Hf Hf O Hf Hf O O O Ta O O O O O Ta Tl Tl Ta Ta O Tl O O Tl O O O", "tags": "00011101110100101100001110110011101000110001010010101100001001111000111112211211212111211122221112222112222221121112112221112222221211211211122111111111111111111111", "positions_angstrom": [[0.65, 7.372, 8.927], [7.923, 1.244, 9.156], [8.606, 9.774, 6.143], [1.248, 6.449, 13.856], [3.672, 1.153, 10.889], [7.834, 6.576, 10.309], [7.054, 9.508, 6.586], [6.437, 6.682, 11.098], [8.138, 2.812, 9.507], [5.251, 5.837, 11.796], [3.577, 5.791, 7.518], [1.278, 9.763, 11.978], [9.646, 9.429, 8.451], [1.666, 3.479, 5.591], [8.817, 7.84, 10.405], [0.365, 2.667, 7.689], [10.478, 4.346, 12.713], [1.878, 5.451, 11.417], [6.63, 6.561, 7.321], [2.725, 1.775, 7.212], [2.504, 6.864, 6.919], [7.392, 6.573, 8.766], [2.77, 3.578, 15.133], [1.32, 0.892, 11.704], [6.588, 3.273, 12.062], [6.426, 0.661, 8.893], [5.907, 0.266, 10.336], [9.247, 4.036, 11.738], [10.016, 9.482, 6.882], [9.395, 3.806, 5.818], [9.461, 3.03, 10.451], [8.672, 5.374, 11.008], [4.97, 9.847, 12.534], [0.58, 0.2, 6.7], [8.614, 3.723, 16.588], [1.262, 1.297, 7.702], [8.175, 3.65, 8.131], [7.003, 2.709, 5.892], [6.826, 3.276, 10.426], [4.333, 4.869, 10.875], [0.353, 3.848, 6.542], [1.536, 0.612, 9.131], [5.041, 6.431, 7.61], [5.748, 1.912, 12.422], [3.737, 4.37, 6.772], [3.896, 8.591, 12.715], [5.783, 1.675, 6.201], [3.136, 2.977, 6.207], [8.111, 3.277, 12.66], [4.432, 2.27, 5.474], [0.749, 9.467, 13.465], [7.929, 3.869, 6.545], [2.811, 4.672, 10.351], [2.16, 1.497, 10.444], [6.676, 9.743, 8.158], [6.801, 7.912, 6.416], [5.627, 1.62, 7.836], [6.175, 0.134, 5.759], [4.418, 7.056, 12.476], [0.434, 5.36, 7.159], [0.163, 8.031, 6.466], [10.12, 8.437, 9.638], [0.284, 9.215, 10.854], [5.944, 4.643, 12.689], [2.695, 8.994, 11.696], [0.928, 6.899, 7.372], [2.892, 5.455, 8.949], [7.207, 5.324, 6.434], [5.028, 0.685, 11.598], [1.414, 5.115, 12.946], [2.24, 3.122, 10.202], [3.38, 8.647, 14.221], [8.443, 0.588, 20.329], [1.427, 0.141, 22.513], [10.172, 8.246, 24.523], [4.866, 4.274, 17.378], [4.866, 4.276, 20.562], [3.175, 1.558, 22.996], [9.806, 0.856, 16.42], [10.145, 6.665, 20.889], [6.676, 0.188, 24.468], [10.346, 8.533, 15.998], [10.173, 6.806, 23.0], [2.977, 1.39, 20.885], [4.946, 2.561, 19.413], [8.606, 4.338, 20.544], [4.923, 7.921, 22.709], [8.364, 2.597, 19.404], [1.486, 5.764, 20.36], [6.664, 1.242, 20.952], [4.924, 9.394, 24.098], [8.435, 5.392, 22.514], [3.174, 0.188, 24.469], [8.421, 7.918, 22.712], [1.123, 9.807, 20.496], [2.491, 7.628, 16.633], [2.479, 4.024, 13.566], [6.67, 8.247, 24.526], [4.924, 2.672, 22.706], [6.675, 5.437, 24.468], [4.924, 4.144, 24.097], [1.535, 2.539, 19.868], [9.591, 9.315, 20.424], [10.177, 5.437, 24.473], [3.174, 5.439, 24.471], [3.175, 8.248, 24.524], [8.435, 0.141, 22.514], [1.426, 5.391, 22.514], [10.176, 0.186, 24.471], [2.782, 9.197, 18.043], [0.196, 4.053, 20.376], [8.424, 2.669, 22.711], [3.154, 6.802, 20.963], [1.976, 5.556, 18.464], [2.581, 2.476, 17.973], [1.423, 7.919, 22.713], [4.891, 5.804, 19.339], [1.536, 8.155, 14.929], [3.172, 6.808, 22.998], [6.672, 6.808, 23.0], [1.424, 9.394, 24.099], [3.963, 2.53, 15.574], [8.409, 5.67, 19.169], [7.704, 9.49, 15.583], [4.929, 0.145, 22.513], [10.176, 2.997, 24.521], [8.424, 9.392, 24.098], [6.672, 2.998, 24.522], [1.427, 2.669, 22.709], [1.426, 4.143, 24.098], [8.498, 7.557, 20.0], [3.176, 2.997, 24.523], [6.745, 7.067, 20.897], [3.608, 5.974, 17.526], [6.673, 1.559, 22.998], [3.459, 9.404, 20.198], [1.406, 8.268, 19.248], [8.427, 4.143, 24.098], [4.896, 7.793, 20.139], [8.443, 8.093, 18.078], [4.84, 0.51, 20.142], [10.175, 1.556, 22.997], [4.925, 5.394, 22.512], [2.776, 4.048, 20.517], [2.02, 10.302, 16.387], [8.96, 9.449, 16.86], [8.381, 0.226, 18.353], [0.067, 2.478, 18.154], [6.123, 9.412, 19.952], [1.412, 0.363, 18.851], [1.404, 2.709, 15.518], [1.238, 1.464, 16.933], [5.214, 10.143, 15.558], [7.127, 5.704, 16.905], [4.762, 2.417, 17.454], [8.601, 2.192, 17.54], [2.862, 4.981, 15.905], [8.742, 10.342, 13.329], [10.356, 1.302, 20.845], [4.31, 0.412, 18.099], [0.134, 5.38, 16.648], [6.736, 4.037, 21.007], [4.378, 7.892, 18.168], [6.596, 1.991, 17.137]]}, "structure_after_r2SCAN": {"cell_angstrom": [10.5, 10.5, 30.0], "elements": "O O O O O Si Si O Si Si Si Si O O O O O O Si O O O Si O Si Si O Si Si O O O O O O Si O O O O Si O O O O Si Si Si O O O Si Si Si O O O O O O O Si O O O Si O O Si Si O O Hf O O O Hf Hf O O O O Hf O O Hf O O Hf O Hf O O O Hf O O O O O Hf Hf O O O O O O O Hf O O O O O O O Hf Hf Hf Hf O O O O O Hf O O Hf Hf O O Hf Hf O O Hf Hf O Hf Hf O O O Ta O O O O O Ta Tl Tl Ta Ta O Tl O O Tl O O O", "tags": "00011101110100101100001110110011101000110001010010101100001001111000111112211211212111211122221112222112222221121112112221112222221211211211122111111111111111111111", "positions_angstrom": [[0.65, 7.372, 8.927], [7.923, 1.244, 9.156], [8.606, 9.774, 6.143], [1.142, 6.441, 13.796], [3.646, 1.131, 10.859], [7.786, 6.592, 10.318], [7.054, 9.508, 6.586], [6.37, 6.711, 11.074], [8.104, 2.815, 9.507], [5.199, 5.861, 11.795], [3.577, 5.791, 7.518], [1.2, 9.795, 11.964], [9.646, 9.429, 8.451], [1.666, 3.479, 5.591], [8.811, 7.818, 10.401], [0.365, 2.667, 7.689], [10.363, 4.357, 12.719], [1.796, 5.43, 11.388], [6.63, 6.561, 7.321], [2.725, 1.775, 7.212], [2.504, 6.864, 6.919], [7.392, 6.573, 8.766], [2.403, 3.375, 15.056], [1.289, 0.922, 11.7], [6.512, 3.272, 12.04], [6.426, 0.661, 8.893], [5.894, 0.266, 10.337], [9.156, 4.036, 11.737], [10.016, 9.482, 6.882], [9.395, 3.806, 5.818], [9.414, 3.045, 10.454], [8.569, 5.366, 11.02], [4.875, 9.838, 12.538], [0.58, 0.2, 6.7], [8.14, 3.547, 16.502], [1.262, 1.297, 7.702], [8.175, 3.65, 8.131], [7.003, 2.709, 5.892], [6.772, 3.266, 10.402], [4.277, 4.874, 10.899], [0.353, 3.848, 6.542], [1.536, 0.612, 9.131], [5.041, 6.431, 7.61], [5.672, 1.918, 12.404], [3.737, 4.37, 6.772], [3.792, 8.587, 12.728], [5.783, 1.675, 6.201], [3.136, 2.977, 6.207], [8.029, 3.254, 12.648], [4.432, 2.27, 5.474], [0.62, 9.521, 13.432], [7.929, 3.869, 6.545], [2.768, 4.669, 10.347], [2.14, 1.499, 10.439], [6.676, 9.743, 8.158], [6.801, 7.912, 6.416], [5.627, 1.62, 7.836], [6.175, 0.134, 5.759], [4.362, 7.068, 12.486], [0.434, 5.36, 7.159], [0.163, 8.031, 6.466], [10.102, 8.428, 9.635], [0.241, 9.257, 10.819], [5.908, 4.661, 12.669], [2.602, 8.994, 11.702], [0.928, 6.899, 7.372], [2.892, 5.455, 8.949], [7.207, 5.324, 6.434], [4.986, 0.664, 11.59], [1.309, 5.101, 12.91], [2.221, 3.119, 10.181], [3.213, 8.6, 14.213], [7.97, 0.38, 20.211], [0.936, -0.065, 22.411], [9.681, 8.04, 24.421], [4.487, 4.101, 17.281], [4.384, 4.07, 20.495], [2.684, 1.352, 22.894], [9.402, 0.692, 16.259], [9.648, 6.456, 20.777], [6.185, -0.018, 24.366], [10.025, 8.362, 15.866], [9.682, 6.6, 22.898], [2.463, 1.169, 20.772], [4.465, 2.371, 19.332], [8.119, 4.154, 20.434], [4.432, 7.715, 22.607], [7.924, 2.404, 19.293], [0.998, 5.558, 20.266], [6.197, 1.051, 20.843], [4.433, 9.188, 23.996], [7.944, 5.186, 22.412], [2.683, -0.018, 24.367], [7.93, 7.712, 22.61], [0.661, 9.649, 20.383], [2.134, 7.438, 16.555], [2.306, 3.934, 13.508], [6.179, 8.041, 24.424], [4.433, 2.466, 22.604], [6.184, 5.231, 24.366], [4.433, 3.937, 23.995], [1.052, 2.345, 19.747], [9.118, 9.112, 20.326], [9.686, 5.231, 24.371], [2.683, 5.233, 24.369], [2.684, 8.042, 24.422], [7.944, -0.065, 22.412], [0.935, 5.185, 22.412], [9.685, -0.02, 24.369], [2.369, 9.014, 17.971], [-0.291, 3.844, 20.261], [7.933, 2.463, 22.609], [2.661, 6.599, 20.867], [1.508, 5.392, 18.379], [2.162, 2.278, 17.836], [0.932, 7.713, 22.611], [4.396, 5.589, 19.274], [1.315, 8.158, 14.873], [2.682, 6.602, 22.896], [6.181, 6.602, 22.898], [0.933, 9.187, 23.997], [3.604, 2.349, 15.494], [7.902, 5.48, 19.063], [7.404, 9.28, 15.456], [4.438, -0.061, 22.411], [9.685, 2.79, 24.418], [7.934, 9.186, 23.996], [6.181, 2.792, 24.42], [0.936, 2.463, 22.607], [0.936, 3.936, 23.996], [8.019, 7.366, 19.881], [2.685, 2.791, 24.421], [6.27, 6.858, 20.803], [3.168, 5.779, 17.47], [6.182, 1.353, 22.896], [2.998, 9.203, 20.121], [0.939, 8.116, 19.129], [7.936, 3.937, 23.996], [4.429, 7.587, 20.071], [8.046, 7.881, 17.948], [4.38, 0.308, 20.057], [9.684, 1.35, 22.895], [4.434, 5.188, 22.41], [2.289, 3.837, 20.409], [1.63, 10.085, 16.268], [8.622, 9.232, 16.754], [8.018, 0.031, 18.227], [-0.351, 2.29, 18.009], [5.677, 9.211, 19.864], [0.959, 0.182, 18.714], [1.044, 2.453, 15.333], [0.846, 1.266, 16.809], [5.003, 9.928, 15.653], [6.704, 5.553, 16.73], [4.354, 2.253, 17.374], [8.186, 2.014, 17.434], [2.379, 4.736, 15.906], [8.795, 10.767, 13.573], [9.892, 1.09, 20.727], [3.868, 0.209, 18.039], [-0.265, 5.307, 16.486], [6.259, 3.816, 20.914], [3.958, 7.702, 18.113], [6.166, 1.751, 17.055]]}, "run_times": ["melt and quench of 2 cells with the learned potential PET-MAD, 64 runs (164 atoms): 2,117 to 5,622 s each on 4 vCPUs (AMD EPYC, Intel Xeon).", "r²SCAN relaxation, 128 runs (164 atoms): 115 to 777 s each on 16 vCPUs (AMD EPYC, Intel Xeon).", "HSE06 single point, 4 runs (164 atoms): 643 to 810 s each on 16 vCPUs (AMD EPYC)."]}